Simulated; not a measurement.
{"formula": "CaZn6Ga6", "space_group": "Immm", "property": "electric field gradients and quadrupole couplings", "method": {"name": "r²SCAN", "program": "dft", "known_error": "In our tests on 74 crystals, 83 quadrupole couplings of various elements lay typically 10% from the measured ones, and within 25% four times in five, though small ones can be far off."}, "notes": ["The gradients are for atoms at rest. Vzz is the tensor's principal value of largest size. A coupling is the size of eQVzz/h, for the isotope's tabulated quadrupole moment Q (Stone, IAEA, INDC(NDS)-0833, 2021). A site's number counts its element's sites in the structure's order."], "caution": "Some of these results are doubtful; see the notes after them.", "values": {"sites": {"Ca": {"Vzz_1e21_V_per_m2": 0.03}, "Zn1": {"Vzz_1e21_V_per_m2": -0.96, "asymmetry": 0.88, "isotope": "67Zn", "quadrupole_coupling_size_MHz": 2.84, "highest_NQR_line_MHz": 0.765}, "Zn2": {"Vzz_1e21_V_per_m2": -0.87, "asymmetry": 0.87, "isotope": "67Zn", "quadrupole_coupling_size_MHz": 2.56, "highest_NQR_line_MHz": 0.691}, "Ga1": {"Vzz_1e21_V_per_m2": -5.7, "asymmetry": 0.68, "Vzz_axis": "along b (towards a neighbouring Ga)", "isotope": "69Ga", "quadrupole_coupling_size_MHz": 23.5, "highest_NQR_line_MHz": 12.6}, "Ga2": {"Vzz_1e21_V_per_m2": 6.24, "asymmetry": 0.05, "Vzz_axis": "along a", "isotope": "69Ga", "quadrupole_coupling_size_MHz": 25.8, "highest_NQR_line_MHz": 12.9}, "Ga3": {"Vzz_1e21_V_per_m2": 4.53, "asymmetry": 0.4, "Vzz_axis": "along c", "isotope": "69Ga", "quadrupole_coupling_size_MHz": 18.7, "highest_NQR_line_MHz": 9.62}}}, "structure": {"cell": {"a": 5.431, "b": 8.9, "c": 9.009}, "sites": [["Ca", "2a", 0, 0, 0], ["Zn", "4h", 0, 0.2706, 0.5], ["Zn", "8k", 0.25, 0.25, 0.25], ["Ga", "4g", 0, 0.3537, 0], ["Ga", "4i", 0, 0, 0.3501], ["Ga", "4j", 0.5, 0, 0.1917]], "relaxed_in": "r²SCAN", "starting_structure": "a calculated one from the Alexandria database"}, "ground_state": {"method": "r²SCAN", "program": "dft", "energy_above_hull_meV_per_atom": 91, "magnetic_order": "none"}, "notes_on_the_results": {"notes": ["By Löwdin's projections, Ga1's p orbital along the axis of Vzz holds 0.89 electrons, and the two across it 0.83 each on average; Ga2's p orbital along the axis of Vzz holds 0.64 electrons, and the two across it 0.93 each on average; Ga3's p orbital along the axis of Vzz holds 0.76 electrons, and the two across it 0.98 each on average. These counts move charge from anions to cations, so they compare only between sites with like neighbours, and to about 0.03 electron. In our tests such counts followed large changes of a gradient, but not always those of about 10%.", "At Ca, Zn1 and Zn2, a coarser mesh of k-points may change the gradient by up to a quarter, or by 0.04 × 10²¹ V/m² where it is small.", "At Ca the asymmetry comes out as 0.54, and 43Ca's coupling and highest NQR line as 0.025 and 0.005 MHz. Only Vzz is given as a value, and it shows only that the gradient is near zero, since in a metal so small a one may be mostly the k-mesh's noise.", "Where the asymmetry is near 1, Vzz's sign and axis say little."]}, "run_times": {"this_property": ["r²SCAN single point with electric field gradients, 2 runs (13 atoms): 11 s (384 k-points) and 18 s (864 k-points) on 16 vCPUs (AMD EPYC).", "r²SCAN single point (13 atoms, 500 k-points): 17 s on 16 vCPUs (AMD EPYC).", "Together these used 12 vCPU-minutes."]}}